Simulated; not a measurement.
{"material": "amorphous Al₂SiO₅", "defect": "Nb in place of Al", "method": "These results are calculated by density functional theory, in the hybrid HSE06 unless a key names another functional. The film is modelled by 6 periodic cells, with no surface, which were chosen from 8 for a low energy, a wide gap and few dangling bonds. First the learned potential PET-MAD-S 1.6 quenched them from the melt at about 70 K/ps, with springs to keep hot anions from pairing. r²SCAN then aged each by keeping whichever of over 100 local disturbances lowered it, and r²SCAN+rVV10 relaxed it to zero stress. Plain r²SCAN then relaxed its atoms once more. Each site is a random Al atom of a cell. The film only relaxes about the defect, and isn't melted or annealed with it, so an impurity that was there during growth may be bonded otherwise. Our plane-wave PAW DFT code relaxed each charge at fixed volume and spin, first in r²SCAN (500 eV) from distorted starts and from the neighbouring charges' structures, and then in HSE06 (450 eV) from the best of those, at the k-point (¼, ¼, ¼), with Γ too for the band edges. Spin–orbit coupling and zero-point motion are left out. Charged cells have Kumagai and Oba's correction, and vertical levels that of Gake et al., both in our own code, with the film's dielectric constants from perturbation theory in r²SCAN, at Γ in one to three of its cells.", "known_error": "In our tests, mostly on vacancies, H and main-group guests in oxides and nitrides, a site's thermodynamic level in HSE06 moved by 0.05 eV in VASP at the same structures (root mean square), by 0.2 in a cell four times as large, and by 0.2 with 60% more starts, which moved a mean of six sites by 0.1. Most hardly moved, and a few by 1 eV or more. Those starts moved HSE06's vertical levels by 0.4 eV, and formation energies in both HSE06 and r²SCAN by 0.2, apart from two sites in Si₃N₄. Where we compared them, HSE06's gaps of such cells lay from about 1.5 eV under measured ones (SiO₂ and AlN) to about 1 over (Nb₂O₅), so whether a level near an edge is in a real film's gap isn't settled.", "check_against_measurements": "In HSE06, eleven vertical levels in amorphous oxides were 0.9 eV from measured absorption, photoemission and detrapping energies (root mean square), which misses our bar of 0.6, though an absorption also has the attraction that these leave out. The error in a change was 1.2 eV, against 2.1 for predicting none. HSE06's thermodynamic levels in two silicate glasses failed against redox potentials in melts: under 80% of pairs were in order, and changes were worse than predicting none. A melt compensates each charge and these cells don't, and the errors follow the defect's charge, by about 1 eV for each unit.", "warnings": ["Some of these results are doubtful; see the notes after them."], "definitions": "A level is the Fermi level at which two relaxed charges are equal in energy, whatever barrier lies between them. A vertical level keeps the atoms of its first charge, and has no attraction between electron and hole. Each method's edges are its own highest filled and lowest empty levels of the same cell with nothing added. They can be tail states, and they and the film's own traps can lie on the miscoordinated atoms that a fast quench leaves. U is the level at which a charge gains an electron less that at which it loses one. It is given only at sites where every carrier is on or beside the defect, and the spin on the Nb changes in both steps with no bond between anions made or broken, so its mean needn't be the difference of the mean levels. A carrier counts as spread if under about half of it lies in a sphere of 15 atoms' volume. So small a cell can't hold a shallow, hydrogen-like state. A state with no unpaired electron is spin-restricted. Each method has its own state of each charge, which is the lowest that it found, except that one with a spread carrier has to be 0.7 eV lower to count, and one with a carrier trapped elsewhere 0.5 eV. Charges that weren't tried can be lower, as the film itself can trap further carriers. A bond is any contact within 0.45 Å of the covalent radii's sum that no third atom bridges at over 80°. Formation energies have the Fermi level at the method's own valence edge, and exchange atoms with bcc Nb and fcc Al. They leave out what the glass itself gained, where undoing the defect shows a gain. If the Nb held all the change, its formal valence would be the charge plus 3.", "charges_tried": ["+2", "+1", "0", "−1"], "sites": 6, "levels": [{"charges": "+2/+1", "above_valence_edge_in_hse06_ev": {"mean": 2.29, "standard_deviation": 0.45, "sites": 6}, "below_conduction_edge_in_hse06_ev": {"mean": 3.45, "standard_deviation": 0.47, "sites": 6}, "above_valence_edge_by_site_in_hse06_ev": [1.95, 1.97, 2.08, 3.03, 2.64, 2.07], "above_valence_edge_in_r2scan_ev": {"mean": 1.57, "standard_deviation": 0.43, "sites": 6}}, {"charges": "+1/0", "above_valence_edge_in_hse06_ev": {"mean": 3.69, "standard_deviation": 0.43, "sites": 6}, "below_conduction_edge_in_hse06_ev": {"mean": 2.05, "standard_deviation": 0.4, "sites": 6}, "above_valence_edge_by_site_in_hse06_ev": [3.51, 3.51, 3.72, 4.53, 3.46, 3.41], "above_valence_edge_in_r2scan_ev": {"mean": 2.85, "standard_deviation": 0.33, "sites": 6}}, {"charges": "0/−1", "above_valence_edge_in_hse06_ev": {"mean": 4.58, "standard_deviation": 0.6, "sites": 6}, "below_conduction_edge_in_hse06_ev": {"mean": 1.16, "standard_deviation": 0.51, "sites": 6}, "above_valence_edge_by_site_in_hse06_ev": [4.77, 5.16, 5.18, 4.39, 4.4, 3.57], "above_valence_edge_in_r2scan_ev": {"mean": 3.65, "standard_deviation": 0.61, "sites": 6}}, {"charges": "+1/−1", "above_valence_edge_in_hse06_ev": {"mean": 4.13, "standard_deviation": 0.38, "sites": 6}, "below_conduction_edge_in_hse06_ev": {"mean": 1.6, "standard_deviation": 0.28, "sites": 6}, "above_valence_edge_by_site_in_hse06_ev": [4.14, 4.33, 4.45, 4.46, 3.93, 3.49], "above_valence_edge_in_r2scan_ev": {"mean": 3.25, "standard_deviation": 0.38, "sites": 6}}], "vertical_levels": [{"from_charge": "+2", "to_charge": "+1", "above_valence_edge_in_hse06_ev": {"mean": 3.78, "standard_deviation": 0.48, "sites": 6}, "below_conduction_edge_in_hse06_ev": {"mean": 1.95, "standard_deviation": 0.52, "sites": 6}, "above_valence_edge_by_site_in_hse06_ev": [3.41, 3.42, 3.45, 4.55, 4.2, 3.68]}, {"from_charge": "+1", "to_charge": "+2", "above_valence_edge_in_hse06_ev": {"mean": 0.73, "standard_deviation": 0.51, "sites": 6}, "below_conduction_edge_in_hse06_ev": {"mean": 5.01, "standard_deviation": 0.49, "sites": 6}, "above_valence_edge_by_site_in_hse06_ev": [0.47, 0.62, 0.82, 1.68, 0.2, 0.59]}, {"from_charge": "+1", "to_charge": "0", "above_valence_edge_in_hse06_ev": {"mean": 5.07, "standard_deviation": 0.4, "sites": 6}, "below_conduction_edge_in_hse06_ev": {"mean": 0.66, "standard_deviation": 0.4, "sites": 6}, "above_valence_edge_by_site_in_hse06_ev": [4.86, 4.86, 5.11, 5.81, 4.69, 5.11], "notes_on_hse06": ["At 1 of the 6 sites it lies within the conduction band."]}, {"from_charge": "0", "to_charge": "+1", "above_valence_edge_in_hse06_ev": {"mean": 2.3, "standard_deviation": 0.48, "sites": 6}, "below_conduction_edge_in_hse06_ev": {"mean": 3.44, "standard_deviation": 0.45, "sites": 6}, "above_valence_edge_by_site_in_hse06_ev": [2.18, 1.97, 2.33, 3.21, 2.23, 1.87]}, {"from_charge": "0", "to_charge": "−1", "above_valence_edge_in_hse06_ev": {"mean": 6.42, "standard_deviation": 0.2, "sites": 3}, "below_conduction_edge_in_hse06_ev": {"mean": -0.68, "standard_deviation": 0.2, "sites": 3}, "above_valence_edge_by_site_in_hse06_ev": [6.62, 6.21, null, null, 6.42, null], "notes_on_hse06": ["At 3 of the 6 sites it lies within the conduction band.", "At 3 of the 6 sites there is no value, as a carrier lay away from the defect, the orbital nearest the gap wasn't the defect's, the changed state wasn't found on it, or a calculation failed. The mean leaves such sites out."]}, {"from_charge": "−1", "to_charge": "0", "above_valence_edge_in_hse06_ev": {"mean": 3.05, "standard_deviation": 0.55, "sites": 6}, "below_conduction_edge_in_hse06_ev": {"mean": 2.68, "standard_deviation": 0.55, "sites": 6}, "above_valence_edge_by_site_in_hse06_ev": [3.24, 3.94, 2.5, 3.26, 2.91, 2.48]}], "u_by_charge_in_hse06_ev": {"+1": {"mean": 1.4, "standard_deviation": 0.3, "sites": 6}, "0": {"mean": 0.89, "standard_deviation": 0.73, "sites": 6}}, "states_in_hse06": [{"charge": "+2", "sites_where_it_is_the_lowest_of_the_charges_tried_somewhere_in_the_gap": 6, "sites_by_unpaired_electrons": {"0": 6}, "bonds_of_the_added_Nb": {"O": {"mean_number": 5.0, "mean_length_angstrom": 1.94}}, "formation_energy_in_r2scan_ev": {"mean": -1.19, "standard_deviation": 0.87, "sites": 6}}, {"charge": "+1", "sites_by_where_its_carriers_lie": {"on or beside the defect": 6}, "sites_where_it_is_the_lowest_of_the_charges_tried_somewhere_in_the_gap": 6, "sites_by_unpaired_electrons": {"1": 6}, "sites_by_element_with_most_spin": {"Nb": 6}, "spin_on_the_added_Nb_where_the_state_has_unpaired_electrons": {"mean": 0.79, "standard_deviation": 0.01, "sites": 6}, "bonds_of_the_added_Nb": {"O": {"mean_number": 5.3, "mean_length_angstrom": 2.05}}, "formation_energy_in_r2scan_ev": {"mean": 0.38, "standard_deviation": 0.67, "sites": 6}}, {"charge": "0", "sites_by_where_its_carriers_lie": {"on or beside the defect": 6}, "sites_where_it_is_the_lowest_of_the_charges_tried_somewhere_in_the_gap": 5, "sites_by_unpaired_electrons": {"2": 6}, "sites_by_element_with_most_spin": {"Nb": 6}, "spin_on_the_added_Nb_where_the_state_has_unpaired_electrons": {"mean": 1.57, "standard_deviation": 0.02, "sites": 6}, "bonds_of_the_added_Nb": {"O": {"mean_number": 5.7, "mean_length_angstrom": 2.18}}, "formation_energy_in_r2scan_ev": {"mean": 3.23, "standard_deviation": 0.6, "sites": 6}}, {"charge": "−1", "sites_by_where_its_carriers_lie": {"on or beside the defect": 6}, "sites_where_it_is_the_lowest_of_the_charges_tried_somewhere_in_the_gap": 6, "sites_by_unpaired_electrons": {"1": 4, "3": 2}, "sites_by_element_with_most_spin": {"Nb": 6}, "spin_on_the_added_Nb_where_the_state_has_unpaired_electrons": {"mean": 1.29, "standard_deviation": 0.79, "sites": 6}, "bonds_of_the_added_Nb": {"O": {"mean_number": 5.3, "mean_length_angstrom": 2.19}, "Si": {"mean_number": 0.7, "mean_length_angstrom": 2.6}}, "formation_energy_in_r2scan_ev": {"mean": 6.87, "standard_deviation": 0.29, "sites": 6}}], "film": {"cells": 6, "atoms_in_a_cell": {"Al": 28, "O": 70, "Si": 14}, "atoms_of_all_its_cells_by_number_of_bonds_in_r2scan": {"Al": {"4": 94, "5": 68, "6": 6}, "O": {"2": 172, "3": 244, "4": 4}, "Si": {"4": 80, "5": 4}}, "density_in_r2scan_rvv10_g_per_cm3": 2.79, "static_dielectric_constant_in_r2scan": 6.5, "electronic_dielectric_constant_in_r2scan": 2.54, "gap_in_hse06_ev": 5.74, "gap_in_r2scan_ev": 4.6, "cells_found_to_trap_one_hole_stably_with_nothing_added_in_hse06": "6 of 6", "level_of_that_hole_above_valence_edge_in_hse06_ev": {"mean": 0.53, "standard_deviation": 0.25, "sites": 6}, "cells_found_to_trap_one_electron_stably_with_nothing_added_in_hse06": "3 of 6"}, "notes_on_the_results": {"warnings": ["HSE06 often shares a hole between two O in silica, as at five of our six sites of Al there, where spin resonance finds it on one."]}, "run_times": ["a batch of r²SCAN relaxations in our DFT code, 96 runs (112 atoms): 14 to 885 s each on 16 vCPUs (AMD EPYC, Intel Xeon).", "a batch of r²SCAN single points in our DFT code, 6 runs (112 atoms): 9 to 12 s each on 16 vCPUs (AMD EPYC).", "a batch of HSE06 relaxations in our DFT code, 41 runs (112 atoms): 52 to 728 s each on 16 vCPUs (AMD EPYC).", "a batch of HSE06 single points in our DFT code, 12 runs (112 atoms): 20 to 874 s each on 16 vCPUs (AMD EPYC)."]}